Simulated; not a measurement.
{"formula": "CdS", "space_group": "R3m", "property": "Bader charges", "method": {"name": "r²SCAN+rVV10, with Bader's analysis of the density", "program": "our DFT code", "known_error": "In our tests on over 100 crystals, our DFT code's and VASP's mean charges of an element differed by 0.01 e in the median, and by about 0.3 e at most, in perchlorates, where our DFT code's match a calculation with all the electrons."}, "notes": ["A Bader charge is not an oxidation state: in a salt it's usually smaller, and in an alloy it also counts how the atoms share the space.", "Our own script averages the atoms' charges, and gives any maximum of the density on a bond between two like atoms of a non-metal or metalloid to those atoms.", "The remaining notes are on the crystal's structure and ground state.", "The gap in r²SCAN+rVV10 is typically 20 to 30% too narrow, by our tests."], "structure": {"cell": {"a": 4.142, "c": 50.553}, "sites": [["Cd", "3a", 0, 0, 0], ["Cd", "3a", 0, 0, 0.1333], ["Cd", "3a", 0, 0, 0.2666], ["Cd", "3a", 0, 0, 0.4], ["Cd", "3a", 0, 0, 0.5333], ["S", "3a", 0, 0, 0.0502], ["S", "3a", 0, 0, 0.1835], ["S", "3a", 0, 0, 0.3168], ["S", "3a", 0, 0, 0.4502], ["S", "3a", 0, 0, 0.5835]], "relaxed_in": "r²SCAN+rVV10", "starting_structure": "a calculated one from the Alexandria database"}, "values": {"mean_charges_e": {"Cd": 0.94, "S": -0.94}, "mean_basin_volumes_Å3": {"Cd": 20.5, "S": 29.6}}, "ground_state": {"method": "r²SCAN+rVV10", "program": "our DFT code", "energy_above_hull_meV_per_atom": 0, "magnetic_order": "none"}, "run_times": {"this_property": ["Our DFT code, r²SCAN+rVV10 single point with Bader charges (10 atoms, 196 k-points): 30 s on 4 vCPUs (AMD EPYC)."]}}